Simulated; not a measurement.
{"title": "Diffusion of Ag through MoSi₂, by Si vacancies", "series": ["Ag in silicides, on a non-metal's site", "Guests in MoSi₂, on the Si site"], "method": "Plane-wave PAW DFT in our DFT code, in a neutral periodic cell of the ideal crystal, of fixed size, at 0 K, with no zero-point energy or spin–orbit coupling. The learned potential PET-OMat-S 1.0 proposed starting structures, and gives none of the values. r²SCAN relaxed them with quicker settings: a 2×2×2 k-mesh, a smearing of 0.2 eV, coarser grids, larger cores for a host's late metals, and plane waves that fade out around 390 eV. r²SCAN's energies are single points at those structures, on a 5×5×5 mesh (interpolated from a coarser one) with that cutoff at 450 eV and a search for lower electronic and magnetic states, and are extrapolated from a smearing of 0.1 eV to none. PBEsol, RPBE and optB86b-vdW gave single points on the coarse mesh, with spin only where r²SCAN has moments and with those structures stretched to each one's own lattice, and take r²SCAN's correction for the mesh.", "search": "The potential found 14 forms and tried 47 paths between them. r²SCAN then made 9 relaxations, screened the saddles that could matter by single points, and made 4 climbing-image elastic bands, from bent starts. No saddle's vibrations were calculated. The search allows one vacancy, within 4.7 Å of the guest, and at most one host atom on a wrong site, so it leaves out clusters of vacancies. This is diffusion through the perfect lattice, while in a real film grain boundaries are often much faster.", "definitions": "The migration barrier is the highest saddle of the lowest path found on which the guest can travel without end, over the defect's lowest form. The pair has to travel as a whole, so the vacancy must also get round the guest, or leave it and come back. A binding energy is positive where the two attract. The activation energies are the highest saddle over the lone guest on its site, with and without the cost of making the vacancy, and hold at low temperature while few guests are paired. But where a vacancy costs less than the binding energy, most guests on these sites are paired in equilibrium, so the one with equilibrium vacancies counts from the pair, and equals the migration barrier. Clusters aren't allowed for. A guest that prefers another sort of site has to pay that difference too. A removed host atom goes to a reservoir at either of two limits. Each is where the host meets that pure element (body-centred cubic Mo; diamond-cubic Si) or, if that comes first, where the other element's vacancies cost nothing. Each method has its own limits, which are named as in r²SCAN. These are outer bounds, which ignore antisites, the host's other compounds and any that the guest would form. A relaxation volume is by how much the defect would swell the crystal at a fixed shape (which the bulk modulus also assumes), and directions are on the conventional cell's three axes.", "known_errors": "Against measurements, the main method's activation energies with equilibrium vacancies, taken at a pure element's chemical potential or midway between the two and not at these records' narrower limits, were 51% off on average (2.25 eV, and at worst 101% too high, for Mo in MoSi₂) for 10 cases in TiC, ZrC, NbC, NiAl, MoSi₂, TiSi₂, CoSi₂ and TiN, and 9 were too high. That misses our mark for the values. The other functionals erred alike. The cell's size and the search's limits explain a part. The rest, which wasn't tested, is probably that real samples are off stoichiometry, and diffuse by clusters of defects or along boundaries. So diffusion in a real film may be many decades faster. The barrier wasn't checked apart from the other terms. In tests, a final mesh 1.6 times as dense moved 9 barriers by 0.01 eV on average (0.4% of their size, and 0.03 eV at most), and 21 vacancies' formation energies by 0.03 eV on average (1.4% of their size, and 0.13 eV at most). Cells of twice the size moved 14 barriers by 0.09 eV on average (3.0% of their size, and 0.39 eV at most), and 12 vacancies' formation energies by 0.07 eV on average (2.3% of their size, and 0.29 eV at most). VASP in our DFT code's place moved 7 barriers by 0.01 eV on average (0.3% of their size, and 0.02 eV at most), and 4 vacancies' formation energies by 0.01 eV on average (0.3% of their size, and 0.02 eV at most). The search can miss a lower path or form. Of 53 routes that a test searched again, twice as hard and with other potentials, 4 ended with a saddle or a resting form over 0.1 eV lower, and 2 with one that much higher, by up to 23% of the barrier. Binding energies are less sure in proportion. The denser mesh moved 7 of them by 0.03 eV on average (9% of their size, and 0.06 eV at most), and the larger cells moved 10 by 0.04 eV (10%, and 0.14 eV at most).", "doubts": ["Some of these results are doubtful; see the notes after them."], "host": {"name": "MoSi₂", "structure": "tetragonal MoSi₂ type", "space_group": "I4/mmm (139)", "r²SCAN lattice constants, Å": [3.202, 3.202, 7.819], "r²SCAN bulk modulus, GPa": 219, "supercell": "192 sites, at least 15.01 Å from their images", "formation energy, eV per atom": {"r²SCAN": -0.47, "PBEsol": -0.6, "RPBE": -0.46, "optB86b-vdW": -0.46}, "r²SCAN mean Bader charges, e": {"Mo": 0.15, "Si": -0.08}, "r²SCAN chemical potentials, in eV from the pure elements'": {"Mo-rich": {"Si": -0.71}, "Si-rich": {"Mo": -1.41}}}, "values": {"migration barrier, eV": {"r²SCAN": 0.74, "PBEsol": 0.64, "RPBE": 0.65, "optB86b-vdW": 0.6}, "binding energy of the lowest pair, eV": {"PBEsol": -0.33, "RPBE": -0.27, "optB86b-vdW": -0.32}, "activation energy at a fixed concentration of vacancies, eV": {"r²SCAN": 1.09, "PBEsol": 0.98, "RPBE": 0.92, "optB86b-vdW": 0.93}, "r²SCAN binding energy of a pair 4.53 Å apart, partly with the quicker settings, eV": -0.66, "the path's highest hop that moves the guest": {"in which": "the guest moves 2.12 Å", "its top over the lowest pair, eV": {"r²SCAN": 0.09, "PBEsol": 0.15, "RPBE": 0.11, "optB86b-vdW": 0.13}}, "directions": "That barrier is for travel within the (0 0 1) plane or any equivalent. A vacancy that goes further than 4.7 Å from the guest wasn't tried, and might open more directions at that barrier.", "migration barrier in all three dimensions (an upper bound), eV": {"r²SCAN": 1.72, "PBEsol": 1.77, "RPBE": 1.61, "optB86b-vdW": 1.58}}, "rates": {"about": "Each is log₁₀ of a rate in s⁻¹, as ν exp(−E/kT) with that functional's energy. ν is 4.6 THz, the frequency in a sine-shaped well of the limiting hop's r²SCAN height, length and mass. That leaves out the entropy and the number of equivalent hops, which can add two or more decades, and an error of 0.1 eV is 0.75 decades at 400 °C.", "one pair's passages over the highest saddle": {"100 °C": {"r²SCAN": 2.7, "PBEsol": 4.0, "RPBE": 3.9, "optB86b-vdW": 4.5}, "400 °C": {"r²SCAN": 7.1, "PBEsol": 7.8, "RPBE": 7.8, "optB86b-vdW": 8.1}, "800 °C": {"r²SCAN": 9.2, "PBEsol": 9.6, "RPBE": 9.6, "optB86b-vdW": 9.8}}}, "the lowest form, in r²SCAN": {"form": "The guest is on a site of Si, 0.25 Å from its centre. Empty site: Si (2.4 Å from the guest).", "guest's nearest atoms' distances, Å": {"Si": [2.52, 2.53, 2.69, 2.69, 2.97, 2.97], "Mo": [2.67, 2.67, 2.78, 2.78, 2.92]}, "guest's Bader charge, e": -0.29, "guest's Bader volume, Å³": 15.6, "guest's moment, μB": 0.0, "relaxation volume, Å³": 4.8}, "the highest saddle, in r²SCAN": {"that atom's nearest atoms' distances, Å": {"Mo": [2.38, 2.46, 2.93], "Ag": [2.51], "Si": [2.52, 2.64, 2.72, 3.08]}, "guest's nearest atoms' distances, Å": {"Si": [2.51, 2.58, 2.58, 2.6, 2.62, 3.11, 3.2, 3.22], "Mo": [2.71, 2.73, 2.74, 2.76, 2.79]}, "guest's Bader charge, e": -0.44, "guest's Bader volume, Å³": 15.0, "guest's moment, μB": 0.0, "relaxation volume, Å³": 6.6, "atoms around the guest (x y z from it, Å)": "Si -2.13 1.04 0.84; Si -1.58 -1.59 1.27; Si 1.60 1.55 1.29; Si 0.04 -0.02 -2.60; Si 1.63 -1.60 1.27; Mo 0.09 -0.06 2.70; Mo -1.57 1.69 -1.47; Mo -1.55 -1.74 -1.43; Mo 1.73 1.63 -1.40; Mo 1.73 -1.69 -1.39; Si 0.04 3.11 -0.05; Si 0.06 -3.19 -0.06; Si 3.22 -0.02 -0.06"}, "path": {"about": "Energies here are r²SCAN's with the quicker settings, over form A, which is the lowest with the final ones. These hops can be repeated without end, and each round advances the guest by 1.6 Å along [1 0 0] on average.", "forms": {"A": {"energy, eV": 0.0, "form": "The guest is on a site of Si, 0.25 Å from its centre. Empty site: Si (2.4 Å from the guest)."}, "B": {"energy, eV": 0.49, "form": "The guest is on a site of Si, 0.11 Å from its centre. Empty site: Si (3.1 Å from the guest)."}}, "hops": [{"from": "A", "to": "B", "top, eV": 0.71}, {"from": "B", "to": "A", "top, eV": 0.71}, {"from": "A", "to": "A", "in which": "the guest moves 2.12 Å", "top, eV": 0.13}]}, "notes_on_the_results": {"doubts": ["In r²SCAN the guest and a vacancy on the Si sites still repel by 0.66 eV when 4.53 Å apart. If that comes from the cell's size, that site's solution, binding and activation energies are off by up to as much."]}, "run_times": ["r²SCAN relaxation of the perfect supercell, in our DFT code (192 atoms): 129 s on 16 vCPUs (AMD EPYC).", "r²SCAN single points at the full cutoff, on the fine mesh with a search for lower electronic states, and on the coarse mesh, in our DFT code, 8 runs (191 to 192 atoms): 674 to 2,506 s each on 32 vCPUs (AMD EPYC, Intel Xeon).", "single points in PBEsol, RPBE, optB86b-vdW, in our DFT code, 4 runs (191 to 192 atoms): 216 to 2,064 s each on 8 vCPUs (AMD EPYC).", "relaxations of a reference crystal or molecule in each functional, in our DFT code, 8 runs (1 to 8 atoms): 5 to 59 s each on 8 vCPUs (AMD EPYC, Intel Xeon).", "a search for forms and paths with the learned potential PET-OMat-S 1.0, which only proposes structures (191 atoms): 584 s on 8 vCPUs (Intel Xeon).", "a stretch of the search for the lowest path, which is many r²SCAN relaxations and elastic bands, in our DFT code, 2 runs (191 atoms): 1,198 to 2,853 s each on 16 vCPUs (AMD EPYC, Intel Xeon).", "a search for single sites' forms with the learned potential PET-OMat-S 1.0, which only proposes structures, 2 runs (191 to 192 atoms): 123 to 585 s each on 4 vCPUs (AMD EPYC).", "r²SCAN relaxations of one site, in our DFT code, 2 runs (191 to 192 atoms): 144 to 212 s each on 8 vCPUs (AMD EPYC)."]}